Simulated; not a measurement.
{"film": "amorphous In–Ga–Zn oxide (In:Ga:Zn = 2:3:1)", "defect": "one added H", "method": "Plane-wave PAW DFT in VASP 6.6.1, with the potentials In_d, Ga_d_GW, Zn, O and H, at 450 eV, in a periodic amorphous cell of about 72 metal atoms, made self-consistent at the one k-point (¼, ¼, ¼). Each run begins with a rough one in PBEsol, which in a charged cell gives a BRMIX warning, as it starts from neutral atoms. Every run is a single point at a structure that r²SCAN relaxed in our DFT code, in a cell that a learned potential had quenched. A defect's structure is a minimum from a search about one site. It needn't be the lowest there, nor its charge the stable one. The cell has one defect for about 100 O, and a uniform background cancels any charge. Its O are matched to the perfect film's by the least movement, which also names any vacant site, and a distance from the defect is from the nearest of that site and its H. r²SCAN and LAK are meta-GGAs, and HSE06 is a screened hybrid. A quadrupole coupling, as NMR sees it, is C_Q = eQV_zz/h, where V_zz is the largest principal value in size of the electric field gradient at the nucleus, with the atoms at rest and no spin. η is that tensor's asymmetry, from 0 to 1, and near 1 the sign of C_Q means little. Q is 2.85783 for ²H, −25.58 for ¹⁷O, 772 for ¹¹⁵In, 107 for ⁷¹Ga and 122 for ⁶⁷Zn, in mb (Pyykkö, Mol. Phys. 116, 1328, 2018), the last good to 8%. The cores are frozen, so their polarisation is left out. The atoms described are any H, any hydroxyl's O, the nearest metal to any H on metal and, where electrons are trapped, the nearby metal or pair of metals whose spheres gain most s electrons in r²SCAN. Beside an H, those must also match the metals that hold the electrons in our DFT code. If that leaves no O or no metal, the most changed one is added, which is that within 4 Å whose 1s level the defect moves most, up or down. In, Ga and Zn count as bonded to O within 2.65, 2.35 and 2.5 Å, and to H within 2.45, 2.2 and 2.25, and H to O within 1.3.", "film's_making": "The film is modelled by 8 cubic, periodic and stoichiometric cells of 174 atoms, with no surface and no hydrogen of their own. A learned potential cooled each from a melt, at 10 K/ps from 1,900 to 700 K, at no pressure. r²SCAN relaxed the cells to zero pressure, though a cube keeps a shear stress of about 1 GPa, and aged them: it put a vacancy (neutral, and +2) or a proton at each O, or a hydride beside each metal atom, relaxed, undid that and relaxed again, and kept any form that was over 0.04 eV lower with no O–O or metal–metal bond. A wider search can still find lower ones. A sputtered or ALD film isn't made so, and its structure may differ.", "known_errors": "Against PySCF's r²SCAN with all electrons in 11 small molecules, the gradients at In, Ga and Zn were on average 10 to 12% too small with the usual potentials, and 2 to 4% with semicore ones, which free the next s and p shells. With either they were about 4% too small at O, and 3% too large at H. In four cells of amorphous InGaZnO₄, semicore potentials raised In's by 10%, Ga's by 9% and Zn's by 4%. No value here is corrected for that. In five defects' cells with the usual potentials, a cutoff of 600 eV or four k-points moved an element's in r²SCAN by under 1% on average. No larger cell was tried, and no second code has repeated a film.", "lab_check": "Against seven measured couplings of Zn, Ga and O in crystalline oxides and hydroxides, r²SCAN's median miss was 20%, which misses our bar of 15%, LAK's 20% and HSE06's 18%. r²SCAN's were 20 to 26% too small at three Ga, 43% at the one Zn, and up to 17% too large at three O. With semicore potentials, which we tried afterwards, its median miss was 18%. We found none at In or H, or in a film.", "series": "Quadrupole couplings: added H atoms in amorphous In–Ga–Zn oxide (In:Ga:Zn = 2:3:1)", "cell": {"name": "cell 5, site 104", "atoms_with_no_defect": "In24 Ga36 Zn12 O102", "side_Å": 12.95, "film's_density_g/cm³": 5.81}, "charge": "−1", "hydrogen_is": "a hydroxyl", "atoms_within_4_Å_of_the_defect_or_described_below,_by_their_numbers_in_this_cell,_xyz_in_Å": "H 174: 0.00 0.00 0.00; O 138: -0.56 0.38 0.69; O 132: 0.53 -1.91 -0.05; Zn 65: -1.71 1.43 -0.49; O 96: -0.07 -0.36 -2.36; Zn 71: 1.05 0.95 1.97; O 121: 2.39 0.66 0.47; Ga 32: -0.26 -1.95 1.62; Ga 48: -0.44 -2.01 -1.61; Zn 63: 2.38 -1.17 -0.16; O 152: -0.16 2.37 -1.38; O 137: 0.61 -0.81 2.85; Zn 61: 0.93 1.47 -2.72; O 129: 0.68 2.96 1.65; O 104: -2.23 -2.31 -1.36; Ga 41: 0.70 3.44 -0.12; O 141: -2.86 0.75 -1.92; In 5: -3.24 -0.72 1.29; O 170: -1.99 -2.28 1.98; O 127: -2.47 2.89 0.70; In 7: -1.54 0.33 -3.65; Ga 47: -3.00 1.78 2.06", "about_this_form": ["Its H is bonded as at charge +1, and metals nearby trap the two further electrons. Except in Ga-rich films with no In, such forms nearly always lie over their site's form at +1 in HSE06, even with the Fermi level at the conduction edge."], "nuclei": [{"nucleus": "²H of atom 174", "is": "a hydroxyl's H", "neighbours_(and_how_many_O_each_metal_has)": "nearest O at 0.970 and 1.99 Å; its O has Zn at 1.96 Å (4 O), Zn at 2.13 Å (5 O)", "C_Q_MHz": {"r²SCAN": 0.282, "LAK": 0.282, "HSE06": 0.285}, "η": {"r²SCAN": 0.05, "LAK": 0.06, "HSE06": 0.05}}, {"nucleus": "¹⁷O of atom 138", "is": "a hydroxyl's O", "neighbours_(and_how_many_O_each_metal_has)": "Zn at 1.96 Å (4 O), Zn at 2.13 Å (5 O); H at 0.970 Å", "from_the_defect_Å": 0.97, "in_the_perfect_film": "Ga at 1.89 Å (4 O), Zn at 1.89 Å (4 O), In at 2.07 Å (5 O)", "moved_from_there_Å": 1.66, "in_the_perfect_film_in_r²SCAN": {"C_Q_MHz": 4.84, "η": 0.16}, "C_Q_MHz": {"r²SCAN": -5.24, "LAK": -5.65, "HSE06": -5.3}, "η": {"r²SCAN": 0.74, "LAK": 0.64, "HSE06": 0.75}}, {"nucleus": "¹¹⁵In of atom 5", "is": "a metal with a share of the trapped electrons", "neighbours": "O at 2.11, 2.18 and 2.21 Å; nearest metal Ga at 2.63 Å", "from_the_defect_Å": 3.56, "in_the_perfect_film": "O at 2.05, 2.07, 2.11, 2.14 and 2.41 Å; nearest metal Ga at 3.16 Å", "moved_from_there_Å": 0.83, "s_electrons_gained_in_r²SCAN": 0.21, "in_the_perfect_film_in_r²SCAN": {"C_Q_MHz": -207, "η": 0.48}, "C_Q_MHz": {"r²SCAN": -330, "LAK": -344, "HSE06": -355}, "η": {"r²SCAN": 0.46, "LAK": 0.44, "HSE06": 0.45}}, {"nucleus": "⁷¹Ga of atom 47", "is": "a metal with a share of the trapped electrons", "neighbours": "O at 1.84, 1.88 and 1.89 Å; nearest metal In at 2.63 Å", "from_the_defect_Å": 4.05, "in_the_perfect_film": "O at 1.81, 1.88, 1.89 and 1.89 Å; nearest metal In at 2.91 Å", "moved_from_there_Å": 0.4, "s_electrons_gained_in_r²SCAN": 0.07, "in_the_perfect_film_in_r²SCAN": {"C_Q_MHz": 21.1, "η": 0.93}, "C_Q_MHz": {"r²SCAN": -16.7, "LAK": -15.8, "HSE06": -17.4}, "η": {"r²SCAN": 0.26, "LAK": 0.12, "HSE06": 0.24}}], "other_atoms_within_4_Å": {"columns": "the atom (and its neighbours), its distance from the defect in Å, C_Q in MHz in the perfect film in r²SCAN, the same here in r²SCAN, LAK and HSE06, and η here in r²SCAN", "rows": ["O 132 (Ga2Zn) 1.99 5.59 5.66 5.37 5.79 0.28", "Zn 65 (4 O) 2.28 32.1 -14.6 -14.8 -15.0 0.26", "O 96 (InGaZn, was InGaZn2) 2.39 3.22 5.40 5.08 5.58 0.41", "Zn 71 (5 O, was 4 O) 2.42 13.5 -11.3 -11.7 -11.5 0.80", "O 121 (GaZn2) 2.52 5.42 5.42 5.04 5.60 0.70", "Ga 32 (4 O) 2.55 -19.6 21.3 21.7 22.2 0.93", "Ga 48 (4 O) 2.61 -4.7 5.8 5.8 6.1 0.93", "Zn 63 (4 O) 2.65 -11.0 -11.6 -11.8 -12.0 0.81", "O 152 (InGaZn2) 2.75 1.98 2.35 2.30 2.30 0.61", "O 137 (GaZn3) 3.02 -2.01 -2.13 -2.03 -2.25 0.73", "Zn 61 (5 O) 3.23 -21.5 -19.9 -20.1 -20.4 0.68", "O 129 (Ga2Zn) 3.46 6.35 6.17 5.82 6.33 0.11", "O 104 (InGa2, was In2Ga2) 3.48 2.69 4.56 4.25 4.77 0.58", "Ga 41 (4 O) 3.51 -15.8 -15.1 -15.0 -15.7 0.54", "O 141 (In3Zn) 3.53 -1.99 -2.12 -2.01 -2.15 0.70", "O 170 (In2Ga) 3.62 5.26 5.42 5.06 5.65 0.26", "O 127 (Ga2Zn, was Ga2) 3.86 -4.80 5.04 4.68 5.24 0.68", "In 7 (6 O) 3.97 -257 -232 -231 -246 0.70"]}, "run_times": ["r²SCAN ground state, with core levels and field gradients, in VASP, 2 runs (174 to 175 atoms): 661 to 768 s each on 16 vCPUs (Intel Xeon).", "LAK ground state, with core levels and field gradients, in VASP (175 atoms): 1,173 s on 16 vCPUs (AMD EPYC).", "HSE06 ground state, with core levels and field gradients, in VASP (175 atoms): 3,036 s on 16 vCPUs (Intel Xeon)."]}